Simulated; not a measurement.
{"formula": "CsK2MnBr5", "space_group": "I4/mcm", "property": "Bader charges", "method": {"name": "r²SCAN+U+rVV10 (U = 1.7 eV on Mn), with Bader's analysis of the density", "program": "our DFT code", "known_error": "In our tests on over 100 crystals, our DFT code's and VASP's mean charges of an element differed by 0.01 e in the median, and by about 0.3 e at most, in perchlorates, where our DFT code's match a calculation with all the electrons."}, "notes": ["Sites are numbered by element in the order of the structure's list, and are given only where an element's atoms differ by 0.05 e or more.", "A Bader charge is not an oxidation state: in a salt it's usually smaller, and in an alloy it also counts how the atoms share the space.", "Our own script averages the atoms' charges, and gives any maximum of the density on a bond between two like atoms of a non-metal or metalloid to those atoms.", "The remaining notes are on the crystal's structure and ground state.", "In our tests on five chlorides and bromides, the gap in r²SCAN with a U was up to 1.5 eV too narrow.", "r²SCAN+U+rVV10 can choose the wrong magnetic order, or give one to a crystal that really has none."], "values": {"mean_charges_e": {"Cs": 0.85, "K": 0.85, "Mn": 1.29, "Br": -0.77}, "charges_of_unlike_sites_e": {"Br1": -0.83, "Br2": -0.75}, "mean_basin_volumes_Å3": {"Cs": 37.6, "K": 21.6, "Mn": 14.8, "Br": 41.2}}, "structure": {"cell": {"a": 8.958, "c": 15.024}, "sites": [["Cs", "4a", 0, 0, 0.25], ["K", "8h", 0.1578, 0.6578, 0], ["Mn", "4b", 0, 0.5, 0.25], ["Br", "4c", 0, 0, 0], ["Br", "16l", 0.1508, 0.6508, 0.3567]], "relaxed_in": "r²SCAN+U+rVV10 (U = 1.7 eV on Mn)", "starting_structure": "a calculated one from the Alexandria database"}, "ground_state": {"method": "r²SCAN+U+rVV10", "program": "our DFT code", "energy_above_hull_meV_per_atom": 23, "magnetic_order": "antiferromagnetic"}, "run_times": {"this_property": ["Our DFT code, r²SCAN+U+rVV10 single point with Bader charges (18 atoms, 75 k-points, spin-polarised): 73 s on 16 vCPUs (Intel Xeon)."]}}